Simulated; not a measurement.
{"formula": "YSi", "space_group": "Cmcm", "property": "a calculation that gave no result", "of": {"calculation": "a search for hops in a learned potential", "settings": {"ion": "Si", "by": "vacancy"}}, "method": {"name": "a search for hops in a learned potential, for the crystal as relaxed in r²SCAN", "program": "UPET 0.3.1, and the DFT code"}, "structure": {"cell": {"a": 4.287, "b": 10.561, "c": 3.84}, "sites": [["Y", "4c", 0, 0.1404, 0.25], ["Si", "4c", 0, 0.4244, 0.25]], "relaxed_in": "r²SCAN", "starting_structure": "a calculated one from the Materials Project"}, "ground_state": {"method": "r²SCAN", "program": "dft", "energy_above_hull_meV_per_atom": 0, "magnetic_order": "none"}, "notes_on_the_results": {"notes": ["No barrier is given for Si by vacancies in all three directions, since the lowest path that was found between Si's own sites needs a hop of 4.67 Å, while Y's lie 2.96 Å from them, so that a cycle of jumps through those, which isn't tried, may be lower. So DFT had no sound path to calculate. The search ran in the learned potential PET-MAD, in a supercell of 48 atoms that repeats every 10.6 Å, with the crystal's lattice held. The vacancy and its saddles were then relaxed again in a cell of 288 atoms (18.7 Å), whose energies are given. Energies are counted from the vacancy's lowest form. The lowest hops are one of 2.50 Å in the bc plane, with its saddle at 0.92 eV; one of 3.84 Å along c, at 3.14 eV; one of 4.29 Å along a, at 3.94 eV; one of 4.67 Å, at 4.14 eV; one of 5.70 Å along ⟨110⟩, at 4.54 eV. Of 7 candidate hops, 6 were followed to a saddle, and 1 of those proved to be several hops in a row. As the potential relaxes them, without DFT, the hops that it followed to a saddle cross the crystal in all three directions at 4.14 eV, which fails a check and may be far off. That figure doesn't count as a value. Every barrier, place, length and energy here, but the perfect crystal's, comes from structures that the learned potential relaxed and DFT didn't. In the supercell the potential has 0.91 eV for the saddle that limits its own easiest path, and on the same structures, with no atom moved, a second potential, PET-OMat, has 0.82 eV."]}, "run_times": {"this_calculation": ["The learned potential PET-MAD, relaxations and nudged elastic bands for a vacancy's hops (47 atoms, at least 6 paths, minima and saddles relaxed again with 287 atoms): 20 min on 16 vCPUs (AMD EPYC)."]}}